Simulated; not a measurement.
{"formula": "ZnO", "space_group": "P6_3mc", "property": "large polarons", "method": {"name": "r²SCAN, by Fröhlich's model and Feynman's solution of it, from the band masses, the Born charges and the vibrations at Γ", "program": "dft", "known_error": "In our tests on six simple semiconductors and halides, the electrons' coupling lay within 20% of the value that follows from measurements in five (listed by Devreese, arXiv:cond-mat/0004497) and was half of it in CuCl (whose measured phonon we took from memory), and holes, edges of d or f bands and compounds of Pb, Bi or Po weren't tested."}, "notes": ["Masses are in electron masses, at the polar phonons' energy from each band edge, and α is the Fröhlich coupling. The model leaves out short-range forces, which can trap a carrier whatever its α.", "The remaining notes are on the crystal's structure and ground state.", "A crystal with this formula and space group has been made, but this one began from another, predicted structure, and needn't have the same arrangement of atoms.", "The gap of an oxide of Zn, Cd, In or tetravalent Sn in r²SCAN is often half the real one."], "caution": "Some of these results are doubtful; see the notes after them.", "structure": {"cell": {"a": 3.224, "c": 15.732}, "sites": [["Zn", "2a", 0, 0, 0], ["Zn", "2b", "1/3", "2/3", 0.1665], ["Zn", "2b", "1/3", "2/3", 0.8333], ["O", "2a", 0, 0, 0.1252], ["O", "2b", "1/3", "2/3", 0.292], ["O", "2b", "1/3", "2/3", 0.9588]], "relaxed_in": "r²SCAN", "starting_structure": "a calculated one from the Open Quantum Materials Database"}, "values": {"electron_frohlich_coupling": 0.704, "electron_polaron_binding_meV": 49, "electron_polaron_mass_m_e": 0.23, "hole_frohlich_coupling": 2.12, "hole_polaron_binding_meV": 152, "hole_polaron_mass_m_e": 3.5, "mean_longitudinal_polar_phonon_meV": 69}, "ground_state": {"method": "r²SCAN", "program": "dft", "energy_above_hull_meV_per_atom": 6, "magnetic_order": "none"}, "notes_on_the_results": {"notes": ["ε∞ is 4.47 and ε₀ is 9.21, and 1/ε∞ − 1/ε₀, as a mean over directions, is 0.115. The longitudinal polar modes that screen most lie at about 70 meV.", "Electrons, at Γ: the conductivity mass is 0.20, and α uses ⟨√m⟩² = 0.19. Summed over the polar modes, α is 0.70, and with a mean phonon of 69 meV the length √(ħ/2mω) is 17.0 Å. The polaron is bound by 49.3 meV, and its mass is 0.23.", "Holes, at Γ: the conductivity mass is 2.3, and α uses ⟨√m⟩² = 1.7, over 3 bands. Summed over the polar modes, α is 2.12, and with a mean phonon of 69 meV the length √(ħ/2mω) is 5.6 Å. The polaron is bound by 152 meV, and its mass is 3.5. The bands' mixing, which is left out, would make the polaron heavier. By direction and band, the masses run from about 0.19 to 3.3 or more, so one mass stands for them only roughly. So heavy a carrier, with so short a length, may really be a small polaron, which this model doesn't describe.", "Each band within 0.12 eV of an edge is calculated out to 0.4 Å⁻¹ from it, and interpolated smoothly between the calculated directions. The conductivity mass is from the carriers' mean squared speed in those bands, by Boltzmann's weights. Their kT is set to two fifths of the phonons' energy, so that a parabolic band's current would be carried at that energy.", "For the coupling and the range of masses, a band is taken as a parabola in each direction, which understates α and the polaron's mass where it flattens further out. Where it doesn't reach the phonons' energy, the parabola is fitted where it comes nearest to that, and is rough. In the coupling, a split-off band counts by its Boltzmann factor at 300 K, or is left out if it's over 0.04 eV away and flat in some direction. A polaron's mass is the conductivity mass times the factor that Feynman's whole solution gives for the ellipsoid that best fits its band.", "With so narrow a calculated gap, ε∞ and a light band's mass can be far off, and the polarons' values with them.", "The remaining notes are on the crystal's structure and ground state.", "The crystal lies 6 meV per atom above another structure of this formula, a measured one (COD 2300450) in space group P6_3mc too but with its atoms arranged differently."]}, "run_times": {"this_property": ["r²SCAN DFPT Γ-point phonons, permittivity and Born charges with their ground state (12 atoms, 200 k-points, 675-point k-mesh for the density and further k-points of its own for the field's response): 90 s on 16 vCPUs (AMD EPYC).", "r²SCAN single point with band energies (12 atoms, 98 k-points, bands at 42 k-points): 15 s on 4 vCPUs (AMD EPYC).", "Together these used 25 vCPU-minutes."]}}